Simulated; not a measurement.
{"formula": "Sr2CaBiN", "space_group": "P4/mmm", "property": "lattice thermal conductivity", "of": {"temperature_K": 600}, "method": {"name": "the phonons' Boltzmann equation with three-phonon, four-phonon and isotope scattering, and wave-like tunnelling between branches, on forces from r²SCAN+rVV10", "program": "The DFT code, phono3py 4.13 and FourPhonon 1.3, with our own scripts for the force constants", "known_error": "In our test of r²SCAN near 300 K on 7 crystals with such strongly damped phonons, it was typically a factor of 1.4 from the measured value, and mostly too low."}, "notes": ["Sr and Ca are ordered here on sites with like surroundings, over which a real sample may mix them at random. The conductivity is the ordered model's. Scattering by disorder is left out, so the disordered alloy's may be several times lower, above all where it mixes unlike masses.", "The conductivity is a mean over directions, for the perfect lattice as it is at 0 K, whether or not that survives to this temperature.", "The force constants were fitted to the forces in 102 randomly displaced supercells, with Born charges found by perturbation theory with r²SCAN.", "The strongest bonds set the cubic forces' share, which says little of a loosely held atom.", "The carriers' medians are weighted by the heat that each mode carries, and that of the free path needn't be the product of the other two. These medians follow whichever modes still carry the heat, so more scattering can raise them.", "Branches are counted from the lowest at each wavevector.", "The phonons' mesh has 2,535 wavevectors, and a listed mode's share of the heat is that of all its equivalent wavevectors together. The modes nearest Γ also stand for the longer waves that the mesh misses, so their shares, and those of the lowest frequencies, depend on the mesh. The four-phonon rates are sampled at random, so the lifetime and share of a mode that is scattered mostly that way can be far off.", "Tunnelling between branches is in the conductivity, and is left out of the shares of the heat and of the medians.", "Wavevectors q are in the reciprocal axes of the conventional cell.", "The vibrations are calculated without spin–orbit coupling, which can shift them with such heavy atoms.", "The remaining notes are on the crystal's structure and ground state.", "The ground state's two gaps alone don't show whether spin–orbit coupling has inverted the bands.", "Without spin–orbit coupling, the gap in r²SCAN+rVV10 of a compound of Pb, Bi or Po can be far wider than the real one, as it is in PbTe and Bi₂Te₃.", "With spin–orbit coupling a gap in r²SCAN+rVV10 is usually too narrow, unless the bands are inverted, so it needn't be nearer the real one than the gap without."], "caution": "Some of these results are doubtful; see the notes after them.", "structure": {"cell": {"a": 5.196, "c": 4.903}, "sites": [["Sr", "2e", 0, 0.5, 0.5], ["Ca", "1a", 0, 0, 0], ["Bi", "1c", 0.5, 0.5, 0], ["N", "1b", 0, 0, 0.5]], "relaxed_in": "r²SCAN+rVV10", "starting_structure": "a calculated one from the Alexandria database"}, "values": {"conductivity_W_per_m_K": 1.6, "conductivity_by_axis_W_per_m_K": {"a": 1.6, "b": 1.6, "c": 1.8}, "isotopically_pure_conductivity_W_per_m_K": 1.6, "conductivity_in_100_nm_grains_W_per_m_K": 1.5, "conductivity_by_axis_within_one_100_nm_grain_W_per_m_K": {"a": 1.4, "b": 1.4, "c": 1.6}, "frequency_below_which_heat_is_carried_in_100_nm_grains_cm-1": {"50%": 86, "90%": 317}, "percent_of_heat_by_the_lowest_three_branches_in_100_nm_grains": 44, "lattice_thermal_diffusivity_mm2_per_s": 1.1, "isochoric_heat_capacity_MJ_per_m3_K": 1.54, "heat_carriers": {"median_free_path_nm": 2.7, "median_speed_km_per_s": 2.1, "median_lifetime_ps": 2.1, "percent_of_heat_capacity_that_carries_half_the_heat": 8.8}, "frequency_below_which_heat_is_carried_cm-1": {"50%": 75, "90%": 307}, "percent_of_heat_by_frequency_cm-1": {"0 to 50": 37, "50 to 100": 26, "100 to 150": 14, "150 to 200": 7, "200 to 250": 3, "250 to 300": 2, "300 to 350": 6, "over 350": 4}, "percent_of_heat_by_branch": {"1": 16, "2": 17, "3": 16, "4": 3, "5": 6, "6": 6, "7 to 15": 36}, "modes_that_carry_the_most_heat": [{"branch": 3, "at": "q = (1/13, 0, 1/15)", "equivalent_wavevectors": 8, "frequency_cm-1": 30, "speed_km_per_s": 4.0, "lifetime_ps": 14, "percent_of_heat": 2.4}, {"branch": 1, "at": "q = (1/13, 0, 1/15)", "equivalent_wavevectors": 8, "frequency_cm-1": 18, "speed_km_per_s": 2.6, "lifetime_ps": 24, "percent_of_heat": 1.8}, {"branch": 3, "at": "q = (1/13, 1/13, 1/15)", "equivalent_wavevectors": 8, "frequency_cm-1": 35, "speed_km_per_s": 3.7, "lifetime_ps": 13, "percent_of_heat": 1.7}, {"branch": 3, "at": "q = (1/13, 1/13, 0)", "equivalent_wavevectors": 4, "frequency_cm-1": 29, "speed_km_per_s": 3.7, "lifetime_ps": 21, "percent_of_heat": 1.6}, {"branch": 1, "at": "q = (1/13, 0, 0)", "equivalent_wavevectors": 4, "frequency_cm-1": 12, "speed_km_per_s": 2.4, "lifetime_ps": 39, "percent_of_heat": 1.5}, {"branch": 2, "at": "q = (1/13, 0, 0)", "equivalent_wavevectors": 4, "frequency_cm-1": 14, "speed_km_per_s": 2.9, "lifetime_ps": 28, "percent_of_heat": 1.5}, {"branch": 3, "at": "q = (1/13, 0, 0)", "equivalent_wavevectors": 4, "frequency_cm-1": 22, "speed_km_per_s": 4.2, "lifetime_ps": 9.6, "percent_of_heat": 1.1}, {"branch": 3, "at": "q = (2/13, 1/13, 1/15)", "equivalent_wavevectors": 16, "frequency_cm-1": 47, "speed_km_per_s": 2.9, "lifetime_ps": 6.4, "percent_of_heat": 0.9}], "heat_capacity_weighted_anharmonic_linewidth_percent_of_frequency": 5.7, "cubic_forces_at_classical_thermal_displacements_percent_of_harmonic": 23, "four_phonon_percent_of_heat_carrying_phonons_scattering": 21, "tunnelling_percent_of_conductivity": 11}, "ground_state": {"method": "r²SCAN+rVV10", "program": "dft", "energy_above_hull_meV_per_atom": 16, "magnetic_order": "none"}, "notes_on_the_results": {"notes": ["The conductivity would be 30% higher without four-phonon scattering, and 3% lower in the relaxation-time approximation.", "Our own correction for the longest sound waves, which phono3py's mesh samples poorly, gives 5% of the conductivity.", "The grains' walls are taken to scatter every phonon. The conductivity in grains includes 0.19 W/(m K) of tunnelling, which was calculated again with the walls' scattering added to the modes' widths. The values by axis within one grain include tunnelling.", "Tunnelling isn't calculated again for the mean values without four-phonon scattering and with one isotope of each element, but is held at 0.19 W/(m K).", "By the fitted force constants, the lowest optical mode at Γ is 73 cm⁻¹, moving the atoms mostly perpendicular to c, with 46% of its kinetic energy on Bi, 27% on Sr and 25% on Ca; and the lowest mode of the waves that double the cell, at A, is 33 cm⁻¹, with 43% of its kinetic energy on Sr, 30% on Bi and 27% on Ca. Under 40 cm⁻¹ the fit can be off by tens of cm⁻¹, and can hide a weak instability. A mode can be low because its atoms are heavy, so these shares needn't show which atom is held most loosely.", "At 600 K its phonons are strongly damped. Heat then also shifts their frequencies, which is left out, and can change the value by a third or more.", "A separate calculation of its harmonic spectrum, by frozen waves, found no imaginary mode at its own wavevectors."]}, "run_times": {"this_property": ["Drawing of randomly displaced supercells: 1 s on 4 vCPUs (AMD EPYC).", "r²SCAN+rVV10 single point, 106 runs: from 9 s (20 atoms, 3×3×3 k-mesh) to 56 s (30 atoms, 30 k-points) on 16 vCPUs, summing to 32 min.", "r²SCAN DFPT permittivity and Born charges with their ground state (5 atoms, 288 k-points, 2,048-point k-mesh for the density and further k-points of its own for the field's response): 29 s on 16 vCPUs (AMD EPYC).", "phono3py and FourPhonon, phonon Boltzmann transport with three-phonon scattering and randomly sampled four-phonon processes, after a fit of force constants to given forces (5 atoms, 2,535 three-phonon q-points): 4.0 min on 16 vCPUs (Intel Xeon).", "Together these used 9.9 vCPU-hours."]}}